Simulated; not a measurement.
{"step": "Co(Me-amd)2* → Co(Me-amd)* + Me-amd*", "abbreviations": {"Me-amd": "N,N'-dimethylacetamidinate, C4H9N2"}, "face": "CoSi₂(111)", "about": "Part of a network of reactions for the thermal atomic layer deposition of CoSi2 on itself. The slab was cut from the crystal at rev-vdW-DF2's lattice (a = 5.349 Å), and is 10.7 Å thick, with its lowest 50% of atoms held and Si outermost. In rev-vdW-DF2 it had the lowest surface energy of 18 endings of 9 low-index faces that aren't polar, each in its smallest cell, at chemical potentials midway between those of the film's equilibria with its two neighbouring solids. In rev-vdW-DF2's tests of this slab with Cl, CO and an adatom, a finer k-mesh than the energies' moved an energy of adsorption by up to 0.02 eV (1.6%), a wider cell (where the site was the same) by 0.01 eV (1.2%), and more held layers by 0.09 eV (7.5%), where the percentages are of those energies' mean size.", "method": "Plane-wave PAW DFT in our DFT code. rev-vdW-DF2 made the structures and vibrations, from starts that learned potentials proposed, and r²SCAN+rVV10, optB88-vdW and RPBE are single points on those structures. optB88-vdW is close kin to rev-vdW-DF2, so their agreement shows little, and RPBE has no dispersion, so it binds large fragments too weakly. A star marks what is adsorbed. Each fragment is alone in its cell on a clean face, where a film that grows is crowded and rough. Energies are electronic, with no zero-point energy unless they say so. The slab is Co48Si96, with its lowest 72 atoms held, in a cell of 1.49 nm² by 30 Å, with a dipole correction. Its k-mesh is 2×2 shifted for structures and 3×3 shifted for energies, which are extrapolated from a Gaussian smearing of 0.2 eV. Each energy had a search for lower electronic states. rev-vdW-DF2's also tested for a magnet, and the other methods have spin only where it found one. Wavenumbers are with the slab held still, so by the reduced mass the stretch of a bond to one of its atoms is too low, by up to about half where that atom is much the lighter. Reactants and products are each at their lowest found, and apart, from runs that aren't among those timed here. For a metal complex that any cycle doses, a whole silane, H2, O2, O3 and N2O, that is only among the forms in which it lands from the gas. Free molecules and solids were relaxed in rev-vdW-DF2 too, in cells and meshes of their own, and each method has one cutoff for them and the slab. Atoms count as bonded within 1.22 times the sum of their covalent radii plus 0.1 Å, and hollows of different stacking aren't told apart.", "search": "The learned potential PET-MAD began 32 scans, and refined the lowest, which it also tried at 24 other places. Another learned potential climbed from 32 copies of the lowest tops. DFT tried 2 of the lowest paths, and a lower one may exist. Moves between sites and conformers are taken to be faster than the step. One calculator jumped between all these structures, which is the likely cause of any warning on its trajectory's energy.", "known_errors": ["Against 15 barriers of small molecules on Ru, Rh, Ir and NiAl, derived from measurements (three are those of functionals that match molecular beams, one of them RPBE), the mean absolute error was 0.41 eV (46% of the mean size) in rev-vdW-DF2, 0.50 (55%) in r²SCAN+rVV10, 0.35 (39%) in optB88-vdW and 0.16 (18%) in RPBE. On average rev-vdW-DF2 put the 7 from the gas 0.56 eV (77%) too low, the 5 splittings on the surface 0.29 eV (31%) too low and the 3 recombinations 0.28 eV (22%) too high. In rev-vdW-DF2, 29 differences between them of over 0.2 eV (0.87 on average) were 58% off, and 86% had the right sign. So rev-vdW-DF2 missed our pass mark (0.2 eV and 25%, with differences under 50% off and 85% right in sign). RPBE met it. Trends between faces are barely tested. No measured case had a halogen, a precursor or a large ligand, or was on Mo or a silicide.", "In all 26 whole reactions that were checked against tabulated enthalpies (of metal halides, carbonyls and RuO₄), all four methods put the way from the gaseous precursor to the film too far uphill, by a mean 1.6 to 1.9 eV a molecule (47% to 57% of the mean size). Their spread doesn't show this error, and how it's shared among the steps is unknown.", "A random 162 steps were searched again on PET-MAD alone, about three times as hard and from another seed. In rev-vdW-DF2 its top was over 0.1 eV lower (about 14% of a typical barrier) in 24, and that much higher in 11. Only 10 of the lower ones were converged saddles that lead to the products, and those were at most 0.5 eV lower.", "As a test of the program alone, VASP made r²SCAN+rVV10 single points on the same structures for 1099 steps of smaller fragments without spin. Its barriers differed from our DFT code's by a mean 0.004 eV (0.6% of their mean size), and by at most 0.03."], "outcome": "On the lowest proposed path DFT found no saddle, and its start relaxed straight to the products. The top is no stationary point: DFT relaxed it with its reacting coordinates held where PET-MAD's path was highest, and with springs on any other bond within the adsorbate that was about to part.", "top_above_the_reactants_eV": {"rev-vdW-DF2": 0.06, "r²SCAN+rVV10": -0.01, "optB88-vdW": 0.1, "RPBE": 0.08, "range": "0.11 eV, of values near zero (0.11 eV without RPBE)"}, "top_above_the_free_molecule_eV": {"rev-vdW-DF2": -4.04, "r²SCAN+rVV10": -4.22, "optB88-vdW": -3.98, "RPBE": -1.7, "range": "2.52 eV, 72% of their mean size (0.24 eV without RPBE)", "signs": "agree"}, "reaction_energy_eV": {"rev-vdW-DF2": -1.07, "r²SCAN+rVV10": -1.19, "optB88-vdW": -1.01, "RPBE": -1.37, "range": "0.36 eV, 31% of their mean size (0.18 eV without RPBE)", "signs": "agree"}, "rates": {"about": "By transition-state theory, at kT/h over the highest in free energy of the top and the two sides, with no tunnelling, diffusion or count of equivalent paths. Where two fragments meet, a constant is per site, and is to be multiplied by both coverages. The adsorbate's atoms vibrate harmonically on a rigid slab, with imaginary modes and those under 50 cm⁻¹ raised to that, which understates the entropy of what is loosely bound.", "°C": [200, 300, 400], "forward": {"rev-vdW-DF2_zero_point_change_to_the_top_eV": 0.0, "rev-vdW-DF2_prefactor_over_the_top_at_300_°C_per_s": "8.4e+11", "log10_rate_constant_per_s": {"rev-vdW-DF2": [11.2, 11.4, 11.4], "r²SCAN+rVV10": [12.0, 11.9, 11.9], "optB88-vdW": [10.8, 11.0, 11.1], "RPBE": [11.0, 11.2, 11.3], "range": [1.2, 0.9, 0.8], "range_without_RPBE": [1.2, 0.9, 0.8]}}, "backward": {"rev-vdW-DF2_zero_point_change_to_the_top_eV": -0.01, "rev-vdW-DF2_prefactor_over_the_top_at_300_°C_per_s": "5.1e+11", "log10_rate_constant_per_s": {"rev-vdW-DF2": [-0.2, 1.9, 3.4], "r²SCAN+rVV10": [-0.8, 1.4, 2.9], "optB88-vdW": [0.0, 2.1, 3.5], "RPBE": [-3.6, -1.0, 0.9], "range": [3.6, 3.1, 2.6], "range_without_RPBE": [0.8, 0.7, 0.6]}}, "from_the_gas": {"about": "Of an ideal gas that is trapped at every collision, and then either leaves or takes this step, on 15 sites a nm².", "collisions_per_site_and_s_at_10_Pa": [5300.0, 4800.0, 4500.0], "log10_chance_per_collision": {"rev-vdW-DF2": [0.0, 0.0, 0.0], "r²SCAN+rVV10": [0.0, 0.0, 0.0], "optB88-vdW": [0.0, 0.0, 0.0], "RPBE": [0.0, 0.0, -0.1], "range": [0.0, 0.0, 0.1], "range_without_RPBE": [0.0, 0.0, 0.0]}}}, "in_rev-vdW-DF2": {"apart": {"Co(Me-amd)2*": "Co to 2 Co and 4 Si; N to 1 Si (×2)", "Co(Me-amd)*": "Co to 3 Co and 4 Si; N to 1 Si", "Me-amd*": "N to 1 Co; N to 1 Si"}, "along_the_path": {"top": {"eV_against_the_top_on_the_structures_mesh": 0.0, "parting_Co1–N27_Å": 2.63, "bonded": "Co to 3 Co and 4 Si; N to 1 Si (×2); N to 1 Co"}, "after": {"eV_against_the_top_on_the_structures_mesh": -0.8, "parting_Co1–N27_Å": 4.3, "bonded": "Co to 3 Co and 4 Si; N to 1 Si (×3)"}}, "at_the_top": {"bonds_to_the_slab_Å": {"Co1–Si(s)": [2.26, 2.31, 2.32, 2.63], "Co1–Co(s)": [2.45, 2.51, 2.72], "N6–Si(s)": [1.85], "N21–Si(s)": [1.83], "N27–Co(s)": [2.05]}, "own_bonds_Å": {"C2–N6": 1.46, "N6–C7": 1.34, "C7–C8": 1.5, "Co1–N12": 1.93, "C7–N12": 1.33, "N12–C13": 1.47, "C17–N21": 1.46, "N21–C22": 1.34, "C22–C23": 1.5, "C22–N27": 1.34, "N27–C28": 1.47}, "bader_charge_e": -1.25, "bader_charges_e": {"Co1": 0.07, "C2": 0.33, "N6": -1.4, "C7": 1.01, "C8": 0.02, "N12": -1.09, "C13": 0.33, "C17": 0.34, "N21": -1.42, "C22": 1.01, "C23": 0.02, "N27": -1.09, "C28": 0.3}, "work_function_eV": {"clean": 5.15, "with_it": 3.3}, "d_band_centre_of_the_bonded_atoms_when_clean_eV": -1.25, "largest_move_of_a_slab_atom_Å": 0.47, "wavenumbers_cm-1": "45 54 71 90 101 102 122 128 135 142 152 172 178 198 202 219 223 227 241 259 262 284 293 306 328 364 383 395 410 529 538 550 555 619 637 815 818 957 964 1001 1003 1025 1026 1072 1074 1089 1092 1104 1111 1135 1138 1162 1170 1347 1349 1368 1373 1379 1383 1406 1410 1413 1423 1426 1430 1430 1434 1439 1445 1448 1453 1457 1462 1496 1506 2894 2901 2913 2914 2943 2946 2949 2968 2978 2981 2995 2997 3000 3003 3013 3063 3065 3069", "structure_Å": "Co1 0.00 0.00 0.80; C2 -0.67 -3.86 2.77; H3 -0.21 -3.81 3.76; H4 -1.63 -4.41 2.83; H5 0.00 -4.44 2.12; N6 -0.83 -2.52 2.20; C7 -1.12 -1.47 2.99; C8 -1.77 -1.67 4.33; H9 -1.93 -2.73 4.55; H10 -1.17 -1.22 5.14; H11 -2.75 -1.16 4.34; N12 -0.88 -0.26 2.50; C13 -1.53 0.86 3.19; H14 -2.63 0.76 3.17; H15 -1.29 1.80 2.69; H16 -1.21 0.94 4.25; C17 3.56 -0.92 2.70; H18 3.00 -1.19 3.61; H19 4.58 -0.59 2.98; H20 3.66 -1.82 2.08; N21 2.85 0.09 1.93; C22 2.32 1.18 2.48; C23 2.63 1.53 3.91; H24 1.77 1.30 4.57; H25 3.49 0.96 4.27; H26 2.84 2.60 4.01; N27 1.50 1.95 1.74; C28 0.92 3.11 2.42; H29 1.66 3.92 2.55; H30 0.10 3.52 1.81; H31 0.51 2.85 3.41; Si(s) 0.27 -0.05 -1.50; Co(s) 1.33 -1.91 -0.61; Co(s) 1.36 1.79 -0.30; Co(s) -1.94 -0.14 -0.69; Si(s) -0.72 -2.15 0.40; Si(s) -0.99 1.86 -0.02; Si(s) 2.54 -0.15 0.14"}}, "notes": ["Whatever has over nine atoms other than H is in a wider cell than the rest. Each energy is taken against its own cell's clean slab."], "doubts": ["Some of these results are doubtful; see the notes after them."], "notes_on_the_results": {"doubts": ["Each method takes the free molecule at its own lowest spin, with 1 unpaired electron in rev-vdW-DF2, but 3 in r²SCAN+rVV10. On the surface they all began from rev-vdW-DF2's spin, so one that favours another may bind it too weakly, by up to several tenths of an eV."]}, "run_times": ["a search for a fragment's poses with the learned potential PET-MAD (175 atoms): 1,896 s on 16 vCPUs (AMD EPYC).", "a search for a step's saddles with the learned potential PET-MAD (175 atoms): 2,056 s on 16 vCPUs (AMD EPYC).", "rev-vdW-DF2 search for a saddle and its ends in our DFT code, with the learned potential PET-MAD choosing the steps, 2 runs (175 atoms): 888 to 1,469 s each on 16 vCPUs (AMD EPYC).", "rev-vdW-DF2 relaxation of a slab in our DFT code (144 atoms): 66 s on 16 vCPUs (AMD EPYC).", "rev-vdW-DF2 single point on a slab in our DFT code, with a search for lower electronic states, 3 runs (144 to 175 atoms): 41 to 726 s each on 16 vCPUs (AMD EPYC).", "r²SCAN+rVV10 single point on a slab in our DFT code, with a search for lower electronic states, 2 runs (144 to 175 atoms): 256 to 308 s each on 16 vCPUs (AMD EPYC).", "optB88-vdW single point on a slab in our DFT code, with a search for lower electronic states, 2 runs (144 to 175 atoms): 76 to 96 s each on 16 vCPUs (AMD EPYC).", "RPBE single point on a slab in our DFT code, with a search for lower electronic states, 2 runs (144 to 175 atoms): 65 to 89 s each on 16 vCPUs (AMD EPYC).", "searches for saddles and their ends with a learned potential, and not DFT (175 atoms): 34 s on one shared H100.", "rev-vdW-DF2 force constants of an adsorbate by finite differences in our DFT code, 6 runs (175 atoms): 723 to 1,203 s each on 16 vCPUs (AMD EPYC, Intel Xeon)."]}